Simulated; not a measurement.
{"formula": "AuSbO3", "space_group": "C2/m", "property": "point defect", "of": {"defect": "Mg on Sb's site"}, "method": {"name": "r²SCAN supercell at one k-point, searched from several starting structures in PBEsol, corrected for its size, and set against HSE06's band edges", "program": "VASP 6.6.1, with our DFT code for the band edges and the permittivity, and pydefect 0.10.1 for the correction", "known_error": "Twenty-four acceptors' levels were 0.26 eV from measured ones on average, and mostly too deep; formation energies were 0.5 eV off for Schottky and Frenkel pairs, nearly all in halides, and a like calculation of neutral oxygen vacancies was 0.8 eV off; those tests had no host whose gap r²SCAN closes."}, "notes": ["Charges from +1 to −1 were calculated, in a supercell of 60 atoms whose images lie 9.5 Å apart. There, at one mean-value k-point, away from Γ, VASP relaxed eight defect structures with PBEsol, and then, with r²SCAN, the best at each charge that the defect held. A relaxation stops, often at its first step in the second functional, once it is predicted to gain under 4 meV more in the first or 8 meV in the second, and that gain is counted. One that runs out of steps may have up to 50 meV left. The size correction (after Kumagai and Oba) uses a static permittivity of 5.7 to 7.8 by axis, from our DFT code's perturbation theory with r²SCAN. That functional gives this crystal next to no gap, so the permittivity is a rough one, from a coarse k-mesh that avoids the points of high symmetry, and with the response to a field in HSE06."], "caution": "Some of these results are doubtful; see the notes after them.", "structure": {"cell": {"a": 5.394, "b": 9.218, "c": 6.471, "beta": 105.76}, "sites": [["Au", "4g", 0, 0.1813, 0], ["Sb", "4h", 0, 0.34, 0.5], ["O", "4i", 0.4458, 0, 0.6832], ["O", "8j", 0.1294, 0.1893, 0.329]], "relaxed_in": "r²SCAN", "starting_structure": "a calculated one from the Open Quantum Materials Database"}, "values": {"host_band_gap_eV": 0.52, "stable_charges": [0], "further_charges_may_be_stable": true, "transition_levels": [], "formation_energy_with_fermi_level_at_valence_band_top_eV": {"0": 4.49}, "formation_energy_with_fermi_level_in_mid_gap_eV": 4.49, "growth_for_these_energies": {"chemical_potentials_from_elements_at_0_K_eV": {"Mg": -7.44, "Sb": -4.35}, "in_equilibrium_with": ["the phases into which the crystal would decompose, in its place", "elemental Au", "solid Au₂O₃ from the Materials Project", "solid Sb₂O₅", "solid MgSb₂O₆ from the Materials Project"]}, "unpaired_electrons": {"0": 1}}, "ground_state": {"method": "r²SCAN", "program": "our DFT code", "energy_above_hull_meV_per_atom": 40, "magnetic_order": "none"}, "notes_on_the_results": {"notes": ["The perfect crystal gains by a distortion that a defect or a carrier set off in another calculation, so it is probably unstable at 0 K, and these numbers are for the undistorted form.", "Aligned by the mean electrostatic potential, HSE06's valence-band top lies 0.40 eV below r²SCAN's, and its conduction-band bottom 0.11 eV above r²SCAN's, whose gap is 0.01 eV with the supercell's settings. Since its bands meet or nearly do, r²SCAN's edges needn't be the same states as HSE06's, so whatever rests on them is rough. Spin–orbit coupling is left out, and may narrow that gap by up to a few tenths of an eV. Unless it is said below, a deep level stays put while those edges move, so its depth changes by that edge's shift.", "The defect is neutral at every Fermi level, with no level in the gap. At a charge of 0 the hole has a wide orbital made of the band's own states, so that hole's energy is counted from the valence-band top, and moves with it from r²SCAN to HSE06.", "At a charge of 0, with one unpaired electron and 66% of the atoms' spin on six Au, it has 6 O at 1.95 to 2.04 Å, where Sb had 6 O at 1.96 to 2.02 Å, and lies 0.3 Å off the site.", "By these energies the crystal can't form from O₂ at 1000 K and 1 bar (−1.10 eV for O), so, of the growths that its competing phases allow, the one that needs the least of that gas is taken, whether or not it is the best. These energies put the crystal 40 meV per atom above its competing phases of other formulas, so it is taken as level with them, which narrows the chemical potentials' range or fixes them.", "With the Fermi level at the valence-band top, the formation energy is 4.83 eV at a charge of +1. By these runs that charge is never stable, and in a larger cell the defect may not keep it.", "In our runs such a defect very seldom keeps an odd electron at every Fermi level, so another stable charge and its level may well have been missed. Only the nearest neighbours are listed, so longer bonds may be left out.", "The remaining notes are on the crystal's structure and ground state.", "The ground state's bands, in r²SCAN, touch or overlap only slightly, and that functional can close a real gap."]}, "run_times": {"this_property": ["Our DFT code, r²SCAN single point, 2 runs (10 atoms): 5 s (63 k-points) and 9 s (245 k-points) on 4 vCPUs.", "Our DFT code, r²SCAN single point with band energies, 5 runs (10 atoms): from 8 s (180 k-points, bands at 27 k-points) to 2.7 min (180 k-points, bands at 1,373 k-points) on 4 vCPUs, summing to 3.4 min.", "Our DFT code, HSE06 single point with band energies, 2 runs (10 atoms, 100 k-points): 52 s (bands at 4 k-points) and 2.2 min (bands at 5 k-points) on 16 vCPUs.", "Our DFT code, r²SCAN DFPT permittivity and Born charges with their ground state (10 atoms, 48 k-points): 2.4 min on 4 vCPUs (AMD EPYC 9R45).", "Our DFT code, HSE06 DFPT permittivity and Born charges with their ground state (10 atoms, 48 k-points): 12 min on 16 vCPUs (AMD EPYC).", "Our DFT code, r²SCAN DFPT Γ-point phonons with their ground state (10 atoms, 48 k-points): 20 s on 16 vCPUs (AMD EPYC).", "pydefect, finite-size charge corrections, 7 runs: 2 to 3 s each on 4 vCPUs, summing to 15 s.", "Its runs, timed or not, include those on the perfect crystal, and any on an element, but not those behind its hull of competing phases."]}}